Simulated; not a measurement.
{"formula": "GaAlP2", "space_group": "I-42d", "property": "point defect", "of": {"defect": "P on Ga's site"}, "method": {"name": "r²SCAN supercell at one k-point, searched from several starting structures in PBEsol, corrected for its size, and set against HSE06's band edges", "program": "VASP 6.6.1, with our DFT code for the band edges and the permittivity, and pydefect 0.10.1 for the correction", "known_error": "This sort of defect wasn't checked systematically, but donors' levels deeper than 0.1 eV were 0.4 eV from measured ones on average, and anion vacancies' 0.6 eV; formation energies were 0.5 eV off for Schottky and Frenkel pairs, nearly all in halides, and a like calculation of neutral oxygen vacancies was 0.8 eV off."}, "notes": ["Only the nearest neighbours are listed, so longer bonds may be left out.", "The remaining notes are on the crystal's structure and ground state.", "The gap in r²SCAN is typically 20 to 30% too narrow, by our tests."], "caution": "Some of these results are doubtful; see the notes after them.", "structure": {"cell": {"a": 5.465, "c": 10.935}, "sites": [["Ga", "4a", 0, 0, 0], ["Al", "4b", 0, 0, 0.5], ["P", "8d", 0.2496, 0.25, 0.125]], "relaxed_in": "r²SCAN", "starting_structure": "a calculated one from the Alexandria database"}, "values": {"host_band_gap_eV": 2.28, "stable_charges": [2, 1, 0, -1], "transition_levels": [{"charges": "+2/+1", "above_valence_band_eV": 1.04, "below_conduction_band_eV": 1.24}, {"charges": "+1/0", "above_valence_band_eV": 1.48, "below_conduction_band_eV": 0.81}, {"charges": "0/-1", "above_valence_band_eV": 2.04, "below_conduction_band_eV": 0.25}], "formation_energy_with_fermi_level_at_valence_band_top_eV": {"+2": -0.52, "+1": 0.52, "0": 2.0, "-1": 4.03, "-2": 6.58}, "formation_energy_with_fermi_level_in_mid_gap_eV": 1.66, "growth_for_these_energies": {"favours_the_defect": "most", "chemical_potentials_from_elements_at_0_K_eV": {"P": 0.0, "Ga": -1.05}, "in_equilibrium_with": ["elemental P", "solid GaP from the Materials Project"]}, "opposite_growth": {"chemical_potentials_from_elements_at_0_K_eV": {"P": -1.05, "Ga": 0.0}, "in_equilibrium_with": ["elemental Ga", "solid GaP from the Materials Project"], "adds_to_formation_energy_eV": 2.1}, "unpaired_electrons": {"+2": 0, "+1": 1, "0": 0, "-1": 1}, "capture_of_a_carrier": {"charge_before": 2, "captures": "electron", "zero_phonon_line_eV": 1.24, "relaxation_energy_eV": 0.29, "mean_phonon_energy_meV": 37, "huang_rhys_factor": 7.7, "classical_barrier_to_nonradiative_capture_eV": 0.79, "emission_peak_if_radiative_eV": 0.95, "emission_width_at_300_K_eV": 0.31}}, "ground_state": {"method": "r²SCAN", "program": "our DFT code", "energy_above_hull_meV_per_atom": 4, "magnetic_order": "none"}, "notes_on_the_results": {"notes": ["Charges from +2 to −2 were calculated, in a supercell of 48 atoms whose images lie 10.2 Å apart. There, at one mean-value k-point, away from Γ, VASP relaxed 17 defect structures with PBEsol, and then, with r²SCAN, the best at each charge that the defect held. A relaxation stops, often at its first step in the second functional, once it is predicted to gain under 4 meV more in the first or 8 meV in the second, and that gain is counted. One that runs out of steps may have up to 50 meV left. The size correction (after Kumagai and Oba) uses a static permittivity of 10.4.", "Aligned by the mean electrostatic potential, HSE06's valence-band top lies 0.29 eV below r²SCAN's, and its conduction-band bottom 0.08 eV above r²SCAN's, whose gap is 1.92 eV with the supercell's settings. Unless it is said below, a deep level stays put while those edges move, so its depth changes by that edge's shift.", "At a charge of +2, it has 4 P at 2.24 Å, where Ga had 4 P at 2.37 Å. At a charge of +1, with one unpaired electron and 67% of the atoms' spin on three P, it has 4 P at 2.29 to 2.35 Å, where Ga had 4 P at 2.37 Å. At a charge of 0, it has 4 P at 2.33 to 2.45 Å, where Ga had 4 P at 2.37 Å. At a charge of −1, with one unpaired electron and 59% of the atoms' spin on two P, it has 3 P at 2.26 to 2.35 Å, where Ga had 4 P at 2.37 Å (of which 1 P is now 3.31 Å away), and lies 1.1 Å off the site.", "These energies put the crystal 4 meV per atom above its competing phases of other formulas, which is within the functional's error, so it is taken as level with them, which narrows the chemical potentials' range or fixes them.", "At a charge of +2 the defect can capture an electron from the conduction-band bottom, which frees 1.24 eV. The atoms then move, by 1.6 amu^½ Å in mass-weighted distance, and give 0.29 eV to phonons, so the emission peaks at 0.95 eV. Of that relaxation, 0.05 eV is the correction for the cell's size, mostly for the ions' polarisation beyond it. The motion and its forces are only those within the cell. By the forces that set off that motion, the phonons' mean energy is 37 meV, and so the Huang–Rhys factor is 7.7. That makes the band 0.24 eV wide at half its height in the cold, and 0.31 eV at 300 K. The two states' parabolas cross 0.79 eV up, which is the classical barrier to capture without light. Any error in HSE06's gap passes into these energies. Stiff modes rule the phonons' mean energy, so the Huang–Rhys factor is a lower bound. In our tests in GaN, this method's emission peaks were 0.15 to 0.9 eV too low.", "With the Fermi level less than 0.26 eV above the valence-band top its energy is below zero, so it would form until it had pushed the Fermi level back.", "Another form of this crystal is 1 meV per atom lower, so this one may be unstable to a distortion that this supercell can't hold."]}, "run_times": {"this_property": ["Our DFT code, r²SCAN single point (8 atoms, 75 k-points): 6 s on 4 vCPUs (AMD EPYC).", "Our DFT code, HSE06 single point with band energies (8 atoms, 75 k-points, bands at 3 k-points): 28 s on 16 vCPUs (AMD EPYC).", "Our DFT code, r²SCAN single point with band energies (8 atoms, 147 k-points, bands at 4 k-points): 9 s on 4 vCPUs (AMD EPYC).", "Our DFT code, r²SCAN DFPT Γ-point phonons, permittivity and Born charges with their ground state (8 atoms, 5×5×5 k-mesh, further k-points of its own for the field's response): 27 s on 16 vCPUs (AMD EPYC).", "pydefect, finite-size charge corrections, 19 runs: 2 to 3 s each on 4 vCPUs (AMD EPYC), summing to 39 s.", "Its runs, timed or not, include those on the perfect crystal, and any on an element, but not those behind its hull of competing phases."]}}